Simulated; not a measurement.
{"formula": "La4GeBiTe2", "space_group": "P2/m", "property": "relaxed structure and formation energy", "method": {"name": "r²SCAN+rVV10", "program": "dft"}, "notes": ["A learned potential took the relaxation's first steps, and DFT finished it. No distortion of lower symmetry was looked for, except any that an order of spins or orbitals brings, so the crystal may be unstable against one.", "The values with spin–orbit coupling rest on a further run, with no atom moved. All the others leave it out.", "The hull is built from a list of measured and predicted phases of these elements, in the same method. Most of those were relaxed by a learned potential and then loosely by DFT, which in a few left the potential's cell as it was.", "Without spin–orbit coupling, which lowers free atoms of Tl, Pb, Bi and Po, the cohesive energy is too high.", "The states at the Fermi level are averaged over about 0.1 eV.", "A label such as La1 counts that element's sites, in the structure's order.", "The formation energy is relative to double hcp La, diamond Ge, rhombohedral Bi and trigonal Te.", "Our list of phases has no other structure of this formula, so none was compared."], "values": {"formation_energy_eV_per_atom": -1.554, "energy_above_hull_meV_per_atom": 15, "cohesive_energy_eV_per_atom": 5.12, "band_gap_eV": 0.0, "states_at_fermi_level_per_eV_per_atom": 0.3, "unenhanced_sommerfeld_coefficient_mJ_per_K2_per_mol_of_atoms": 0.71, "density_g_per_cm3": 6.71, "volume_Å3_per_atom": 33.82, "magnetic_order": "none", "formation_energy_with_spin_orbit_eV_per_atom": -1.549, "band_gap_with_spin_orbit_eV": 0.0, "states_at_fermi_level_with_spin_orbit_per_eV_per_atom": 0.31, "dimensions_of_bonding": 3, "is_polar": false, "nearest_neighbours_Å": {"La–Ge": 3.1, "La–Bi": 3.22, "La–Te": 3.25}, "neighbours": {"La1": "1 Ge at 3.10 Å, 2 Bi at 3.22 Å and 3 Te (2 at 3.25 and 1 at 3.37 Å)", "La2": "2 Ge at 3.11 Å, 1 Bi at 3.23 Å and 3 Te (1 at 3.25 and 2 at 3.36 Å)", "Ge": "6 La (2 at 3.10 and 4 at 3.11 Å) [octahedron, angles 86 to 94°]", "Bi": "6 La (4 at 3.22 and 2 at 3.23 Å) [octahedron, angles 85 to 95°]", "Te1": "6 La at 3.25 Å [TeLa₆ octahedron, angles 85 to 95°]", "Te2": "6 La (4 at 3.36 and 2 at 3.37 Å) [TeLa₆ octahedron, angles 85 to 95°]"}, "lowest_mixture_of_other_formulas": [{"formula": "La3GeTe2", "space_group": "Fddd", "share_of_atoms": 0.75, "formation_energy_eV_per_atom": -1.658, "structure_is_from": "Alexandria"}, {"formula": "LaBi", "space_group": "Fm-3m", "share_of_atoms": 0.25, "formation_energy_eV_per_atom": -1.305, "structure_is_from": "the Materials Project"}], "energy_above_that_mixture_meV_per_atom": 15}, "structure": {"cell": {"a": 7.924, "b": 4.557, "c": 7.939, "beta": 109.3}, "sites": [["La", "2m", 0.2374, 0, 0.7589], ["La", "2n", 0.2306, 0.5, 0.2322], ["Ge", "1a", 0, 0, 0], ["Bi", "1f", 0, 0.5, 0.5], ["Te", "1e", 0.5, 0.5, 0], ["Te", "1g", 0.5, 0, 0.5]], "relaxed_in": "r²SCAN+rVV10", "before_relaxation": {"source": "a calculated one from the Alexandria database", "space_group": "P2/m", "cell": {"a": 7.943, "b": 4.576, "c": 7.973, "beta": 109.32}, "sites": [["La", "2m", 0.2384, 0, 0.7596], ["La", "2n", 0.2313, 0.5, 0.2322], ["Ge", "1a", 0, 0, 0], ["Bi", "1f", 0, 0.5, 0.5], ["Te", "1e", 0.5, 0.5, 0], ["Te", "1g", 0.5, 0, 0.5]]}}, "notes_on_the_results": {"notes": ["Through its 3 Te, each La shares edges with 3 La, and corners with 9 La (La–Te–La 85 to 180°). That count leaves out Ge and Bi.", "No lower state came from starting with parallel spins."], "on_the_method": {"known_error": "On compounds with a large volume per atom in our tests, it missed measured formation enthalpies by 0.06 eV per atom and volumes by 1.7% on average. Its competing phases and elements may have used any of our builds. Put on one zero, their energies agreed within 0.13 meV per atom in nine of ten, but about one magnetic run in fifty ended in another state."}}, "run_times": {"relaxation_and_ground_state": ["The learned potential PET-MAD, first guess at the structure, which DFT may not use (8 atoms): 9 s on 4 vCPUs (AMD EPYC).", "r²SCAN+rVV10 single point, 2 runs (8 atoms): 9 s (120 k-points, light settings) and 16 s (32 k-points, spin-polarised) on 4 vCPUs (AMD EPYC).", "r²SCAN+rVV10 single point, 3 runs (8 atoms): from 7 s (120 k-points, spin-polarised, light settings) to 11 s (336 k-points) on 16 vCPUs (AMD EPYC), summing to 27 s.", "r²SCAN+rVV10 relaxation (8 atoms, 128 k-points, 5 steps): 14 s on 16 vCPUs (AMD EPYC).", "r²SCAN+rVV10 single point with band energies (8 atoms, 168 k-points, bands at 261 k-points): 15 s on 16 vCPUs (AMD EPYC).", "r²SCAN+rVV10 single point with density of states (8 atoms, 80 k-points, 640-point k-mesh for the density of states): 12 s on 16 vCPUs (AMD EPYC).", "r²SCAN+rVV10+SOC single point with density of states (8 atoms, 80 k-points, 640-point k-mesh for the density of states): 45 s on 16 vCPUs (AMD EPYC).", "Together these used 32 vCPU-minutes."]}}